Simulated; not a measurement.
{"series": "A molecule parts over two of the surface's atoms (the proton's relay: none; the surface: hydroxylated wurtzite ZnO(10-10), with 3.0 terminal OH, 3.0 bridging OH and 3.0 H₂O per nm²; the atoms to which its halves are drawn: Zn and OH)", "what_changes": "the etchant", "about": "These values are gathered from the members' own records, and the series may have further members that aren't given here. A pair of members is compared in the methods that have both. The methods disagree on it if two put it in opposite orders, each by more than any stated margin, and it's otherwise too close to tell if one is within that margin. Signs are counted likewise. A percentage is null where the mean size is within the margin. Agreement between methods doesn't show that they're right.", "quantities": [{"quantity": "the largest rise on the whole way from the reactants to the products, any desorption included, in eV", "methods_and_checks": ["Plane-wave PAW DFT on slabs in VASP 6.6.1, with no zero-point terms. A learned potential proposed the structures, r²SCAN+rVV10 converged them, and any other method is a single point on those. This sort of step hasn't been checked against measurements. Where 17 saddles from the same search were set against experiments, mostly for small molecules on silicon and metals, r²SCAN+rVV10's energy from the gas was off by 0.38 eV on average (70% of their mean size), and too low in 16. These checks, and any counts of repeated searches, are from calculations in our DFT code, another code. The quickest 26 of 28 steps that were searched afresh in both codes had the same sort of outcome, though in one a search found only a part of the path. Their r²SCAN+rVV10 barriers and other energies differed by a mean 0.018 eV (under 2%), and by at most 0.05 eV but for two reaction energies (0.13 and 0.28 eV), whose searches probably found different products. The other 2 weren't compared. RPBE has no dispersion term, so can put a state that dispersion binds, as it does a large adsorbed molecule, far too high. The methods' agreement is therefore also counted without it."], "members": [{"member": "HBr", "note": "No saddle was found.", "r²SCAN+rVV10": 0.56, "HSE06-D3(BJ)": 0.47, "rev-vdW-DF2": 0.44, "RPBE": 0.05}, {"member": "HF", "r²SCAN+rVV10": 0.75, "HSE06-D3(BJ)": 0.7, "rev-vdW-DF2": 0.67, "RPBE": 0.29}, {"member": "HI", "note": "A path with no barrier was found. The rise from the adsorbed complex is unknown."}], "agreement": {"margin": 0.03, "all methods but RPBE": {"on_each_member's_sign": {"agree": 2, "disagree": 0}, "on_each_pair's_order": {"agree": 1, "disagree": 0}}, "all methods": {"on_each_member's_sign": {"agree": 2, "disagree": 0}, "on_each_pair's_order": {"agree": 1, "disagree": 0}}, "HSE06-D3(BJ) against r²SCAN+rVV10": {"on_each_member's_sign": {"agree": 2, "disagree": 0}, "on_each_pair's_order": {"agree": 1, "disagree": 0}, "mean_difference": -0.07, "mean_absolute_difference_as_percent_of_the_mean_size": 10.7, "mean_absolute_difference_in_changes_between_members_as_percent_of_their_mean_size": 21.1}, "rev-vdW-DF2 against r²SCAN+rVV10": {"on_each_member's_sign": {"agree": 2, "disagree": 0}, "on_each_pair's_order": {"agree": 1, "disagree": 0}, "mean_difference": -0.1, "mean_absolute_difference_as_percent_of_the_mean_size": 15.3, "mean_absolute_difference_in_changes_between_members_as_percent_of_their_mean_size": 21.1}, "RPBE against r²SCAN+rVV10": {"on_each_member's_sign": {"agree": 2, "disagree": 0}, "on_each_pair's_order": {"agree": 1, "disagree": 0}, "mean_difference": -0.485, "mean_absolute_difference_as_percent_of_the_mean_size": 74.0, "mean_absolute_difference_in_changes_between_members_as_percent_of_their_mean_size": 26.3}}}, {"quantity": "the reaction energy, in eV", "methods_and_checks": ["Plane-wave PAW DFT on slabs in VASP 6.6.1, with no zero-point terms. A learned potential proposed the structures, r²SCAN+rVV10 converged them, and any other method is a single point on those. This sort of step hasn't been checked against measurements. Where 17 saddles from the same search were set against experiments, mostly for small molecules on silicon and metals, r²SCAN+rVV10's energy from the gas was off by 0.38 eV on average (70% of their mean size), and too low in 16. These checks, and any counts of repeated searches, are from calculations in our DFT code, another code. The quickest 26 of 28 steps that were searched afresh in both codes had the same sort of outcome, though in one a search found only a part of the path. Their r²SCAN+rVV10 barriers and other energies differed by a mean 0.018 eV (under 2%), and by at most 0.05 eV but for two reaction energies (0.13 and 0.28 eV), whose searches probably found different products. The other 2 weren't compared. RPBE has no dispersion term, so can put a state that dispersion binds, as it does a large adsorbed molecule, far too high. The methods' agreement is therefore also counted without it."], "members": [{"member": "HBr", "r²SCAN+rVV10": -1.04, "HSE06-D3(BJ)": -1.2, "rev-vdW-DF2": -0.95, "RPBE": -0.91}, {"member": "HF", "r²SCAN+rVV10": -0.34, "HSE06-D3(BJ)": -0.31, "rev-vdW-DF2": -0.29, "RPBE": -0.39}, {"member": "HI", "r²SCAN+rVV10": -1.1, "HSE06-D3(BJ)": -1.33, "rev-vdW-DF2": -1.01, "RPBE": -0.91}], "agreement": {"margin": 0.03, "all methods but RPBE": {"on_each_member's_sign": {"agree": 3, "disagree": 0}, "on_each_pair's_order": {"agree": 3, "disagree": 0}}, "all methods": {"on_each_member's_sign": {"agree": 3, "disagree": 0}, "on_each_pair's_order": {"agree": 2, "disagree": 0, "too_close_to_tell": 1}}, "HSE06-D3(BJ) against r²SCAN+rVV10": {"on_each_member's_sign": {"agree": 3, "disagree": 0}, "on_each_pair's_order": {"agree": 3, "disagree": 0}, "mean_difference": -0.12, "mean_absolute_difference_as_percent_of_the_mean_size": 16.9, "mean_absolute_difference_in_changes_between_members_as_percent_of_their_mean_size": 34.2}, "rev-vdW-DF2 against r²SCAN+rVV10": {"on_each_member's_sign": {"agree": 3, "disagree": 0}, "on_each_pair's_order": {"agree": 3, "disagree": 0}, "mean_difference": 0.0767, "mean_absolute_difference_as_percent_of_the_mean_size": 9.3, "mean_absolute_difference_in_changes_between_members_as_percent_of_their_mean_size": 5.3}, "RPBE against r²SCAN+rVV10": {"on_each_member's_sign": {"agree": 3, "disagree": 0}, "on_each_pair's_order": {"agree": 2, "disagree": 0, "too_close_to_tell": 1}, "mean_difference": 0.09, "mean_absolute_difference_as_percent_of_the_mean_size": 14.9, "mean_absolute_difference_in_changes_between_members_as_percent_of_their_mean_size": 31.6}}}, {"quantity": "the adsorption energy, in eV", "methods_and_checks": ["Plane-wave PAW DFT on slabs in VASP 6.6.1, with no zero-point terms. A learned potential proposed the structures, r²SCAN+rVV10 converged them, and any other method is a single point on those. This sort of step hasn't been checked against measurements. Where 17 saddles from the same search were set against experiments, mostly for small molecules on silicon and metals, r²SCAN+rVV10's energy from the gas was off by 0.38 eV on average (70% of their mean size), and too low in 16. These checks, and any counts of repeated searches, are from calculations in our DFT code, another code. The quickest 26 of 28 steps that were searched afresh in both codes had the same sort of outcome, though in one a search found only a part of the path. Their r²SCAN+rVV10 barriers and other energies differed by a mean 0.018 eV (under 2%), and by at most 0.05 eV but for two reaction energies (0.13 and 0.28 eV), whose searches probably found different products. The other 2 weren't compared. RPBE has no dispersion term, so can put a state that dispersion binds, as it does a large adsorbed molecule, far too high. The methods' agreement is therefore also counted without it."], "members": [{"member": "HF", "r²SCAN+rVV10": -0.85, "HSE06-D3(BJ)": -0.81, "rev-vdW-DF2": -0.8, "RPBE": -0.55}, {"member": "HI", "r²SCAN+rVV10": -0.27, "HSE06-D3(BJ)": -0.29, "rev-vdW-DF2": -0.2, "RPBE": 0.24}], "agreement": {"margin": 0.03, "all methods but RPBE": {"on_each_member's_sign": {"agree": 2, "disagree": 0}, "on_each_pair's_order": {"agree": 1, "disagree": 0}}, "all methods": {"on_each_member's_sign": {"agree": 1, "disagree": 1}, "on_each_pair's_order": {"agree": 1, "disagree": 0}}, "HSE06-D3(BJ) against r²SCAN+rVV10": {"on_each_member's_sign": {"agree": 2, "disagree": 0}, "on_each_pair's_order": {"agree": 1, "disagree": 0}, "mean_difference": 0.01, "mean_absolute_difference_as_percent_of_the_mean_size": 5.4, "mean_absolute_difference_in_changes_between_members_as_percent_of_their_mean_size": 10.3}, "rev-vdW-DF2 against r²SCAN+rVV10": {"on_each_member's_sign": {"agree": 2, "disagree": 0}, "on_each_pair's_order": {"agree": 1, "disagree": 0}, "mean_difference": 0.06, "mean_absolute_difference_as_percent_of_the_mean_size": 10.7, "mean_absolute_difference_in_changes_between_members_as_percent_of_their_mean_size": 3.4}, "RPBE against r²SCAN+rVV10": {"on_each_member's_sign": {"agree": 1, "disagree": 1}, "on_each_pair's_order": {"agree": 1, "disagree": 0}, "mean_difference": 0.405, "mean_absolute_difference_as_percent_of_the_mean_size": 72.3, "mean_absolute_difference_in_changes_between_members_as_percent_of_their_mean_size": 36.2}}}]}